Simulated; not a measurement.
{"formula": "ScAgBi2", "space_group": "P4/mmm", "property": "electric field gradients and quadrupole couplings", "method": {"name": "r²SCAN", "program": "dft", "known_error": "In our tests on 74 crystals, 83 quadrupole couplings of various elements lay typically 10% from the measured ones, and within 25% four times in five, though small ones can be far off."}, "notes": ["The gradients are for atoms at rest. Vzz is the tensor's principal value of largest size. A coupling is the size of eQVzz/h, for the isotope's tabulated quadrupole moment Q (Stone, IAEA, INDC(NDS)-0833, 2021, and for Bi arXiv:2503.19488). The gradients are calculated with harder PAW data than usual, which can change the gradients at elements other than Bi by about a tenth.", "Spin–orbit coupling is left out, which can move the gradients at and beside Bi. In our tests it moved some heavy elements' by next to nothing, and Bi's in Bi₂Se₃ by over half."], "caution": "Some of these results are doubtful; see the notes after them.", "values": {"sites": {"Sc": {"Vzz_1e21_V_per_m2": -0.4, "asymmetry": 0.0, "isotope": "45Sc", "quadrupole_coupling_size_MHz": 2.15, "highest_NQR_line_MHz": 0.461}, "Ag": {"Vzz_1e21_V_per_m2": 1.27, "asymmetry": 0.0}, "Bi": {"Vzz_1e21_V_per_m2": 67.7, "asymmetry": 0.03, "Vzz_axis": "at right angles to c", "isotope": "209Bi", "quadrupole_coupling_size_MHz": 691, "highest_NQR_line_MHz": 115}}}, "structure": {"cell": {"a": 4.926, "c": 4.032}, "sites": [["Sc", "1a", 0, 0, 0], ["Ag", "1c", 0.5, 0.5, 0], ["Bi", "2e", 0, 0.5, 0.5]], "relaxed_in": "r²SCAN", "starting_structure": "a calculated one from the Alexandria database"}, "ground_state": {"method": "r²SCAN", "program": "dft", "energy_above_hull_meV_per_atom": 188, "magnetic_order": "none"}, "notes_on_the_results": {"notes": ["Among the atoms of Bi, Vzz lies along 2 different directions.", "By Löwdin's projections, Bi's p orbital along the axis of Vzz holds 1.04 electrons, and the two across it 1.28 each on average. These counts move charge from anions to cations, so they compare only between sites with like neighbours, and to about 0.03 electron. In our tests such counts followed large changes of a gradient, but not always those of about 10%.", "At Sc and Ag, a coarser mesh of k-points may change the gradient by up to a quarter, or by 0.04 × 10²¹ V/m² where it is small."]}, "run_times": {"this_property": ["r²SCAN single point with electric field gradients (4 atoms, 10,240 k-points, 800 eV cutoff): 54 s on 16 vCPUs (Intel Xeon).", "r²SCAN single point with electric field gradients (4 atoms, 4,056 k-points, 800 eV cutoff): 98 s on 4 vCPUs (Intel Xeon).", "r²SCAN single point (4 atoms, 2,178 k-points): 36 s on 4 vCPUs (Intel Xeon).", "Together these used 23 vCPU-minutes."]}}